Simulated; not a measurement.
{"formula": "Pu2OBr8", "space_group": "Immm", "property": "Bader charges", "method": {"name": "r²SCAN+rVV10, with Bader's analysis of the density", "program": "our DFT code", "known_error": "In our tests on over 100 crystals, our DFT code's and VASP's mean charges of an element differed by 0.01 e in the median, and by about 0.3 e at most, in perchlorates, where our DFT code's match a calculation with all the electrons."}, "notes": ["Sites are numbered by element in the order of the structure's list, and are given only where an element's atoms differ by 0.05 e or more.", "A Bader charge is not an oxidation state: in a salt it's usually smaller, and in an alloy it also counts how the atoms share the space.", "Our own script averages the atoms' charges, and gives any maximum of the density on a bond between two like atoms of a non-metal or metalloid to those atoms.", "The values leave out spin–orbit coupling.", "The remaining notes are on the crystal's structure and ground state.", "A partly filled 5f shell has several states in r²SCAN, and a calculation can end in one that is up to 0.1 eV per atom above the lowest, with another gap and another ranking of the magnetic orders.", "r²SCAN puts the filled 5f levels of plutonium too high and the empty ones too low, so the real gap may be much wider than r²SCAN's, as it was by 1.5 to 2 eV in our tests of three dioxides.", "r²SCAN+rVV10 can choose the wrong magnetic order, or give one to a crystal that really has none."], "caution": "The crystal's structure or ground state is in some doubt; see the notes after the results.", "values": {"mean_charges_e": {"Pu": 2.16, "O": -1.01, "Br": -0.41}, "charges_of_unlike_sites_e": {"Br1": -0.36, "Br2": -0.55, "Br3": -0.37}, "mean_basin_volumes_Å3": {"Pu": 17.8, "O": 15.4, "Br": 38.4}}, "structure": {"cell": {"a": 5.621, "b": 10.431, "c": 13.416}, "sites": [["Pu", "4i", 0, 0, 0.1509], ["O", "2a", 0, 0, 0], ["Br", "4i", 0, 0, 0.3481], ["Br", "4j", 0.5, 0, 0.1408], ["Br", "8l", 0, 0.2517, 0.1463]], "relaxed_in": "r²SCAN+rVV10", "starting_structure": "a calculated one from the Alexandria database"}, "ground_state": {"method": "r²SCAN+rVV10", "program": "our DFT code", "energy_above_hull_meV_per_atom": 201, "magnetic_order": "antiferromagnetic"}, "notes_on_the_results": {"notes": ["The basins leave out 9% of the cell, where the density is under 0.001 electrons per bohr³.", "The remaining notes are on the crystal's structure and ground state.", "The crystal's relaxation moved far from the starting structure.", "The ground state's moments on plutonium are the spins alone, without the orbital moments that spin–orbit coupling brings. The real moments on plutonium, and their order, may be quite different, or they may vanish.", "In its magnetic order, a distortion strains the crystal by up to 0.4% and shifts atoms by up to 0.05 Å, which is averaged out in the structure that is given."]}, "run_times": {"this_property": ["Our DFT code, r²SCAN+rVV10 single point with Bader charges (22 atoms, 80 k-points, spin-polarised): 5.3 min on 16 vCPUs (Intel Xeon)."]}}